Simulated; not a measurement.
{"formula": "La3SeS3", "space_group": "R-3", "property": "orbital make-up of the electronic states", "method": {"name": "r²SCAN+rVV10, with Löwdin's projections of the states", "program": "our DFT code", "known_error": "In our tests on 61 crystals, our DFT code and VASP agreed within 0.05 eV on a centre and 1 point on a share nine times in ten, but another choice of orbitals often changes a share by 10 to 60% of itself, and typically moves a centre by 0.1 eV, or by 0.3 for an early metal's d and 0.7 for a metal's p."}, "notes": ["Our DFT code projects the states on free atoms' orbitals, made orthogonal by Löwdin's method, and our own script averages over energy, so counts and shares are approximate.", "A shell's centre is the mean energy of the middle 80% of its filled states, over all its element's atoms, and its marks are the means around their 10% and 90% points. Its count includes its share of the bonds, so a formally empty shell has one too.", "Energies are from the Fermi level, and states are counted down to −12 eV, or −17 for La 5d, Se 4p and S 3p. A shell may have gaps between its marks, so its centre is a mean and needn't be a level. Weight in a distant band can pull a mark far out, and the centre too.", "Densities of states are of both spins, and are converged to about 5%, except beside narrow peaks and in dips. Those at the Fermi level are averaged over about 0.1 eV, so beside a steep edge they take in its tail.", "The rest of the states lies in shells that aren't named, such as most elements' outer s, or in no orbital, as between the atoms. Most metals' empty p shells aren't projected on, so their neighbours' counts and shares take in part of that weight.", "The d shell of La is wide enough to take in part of the neighbours' states, so its weight in the filled states and at the Fermi level can be too high.", "The f shell of La is empty in the free atom, so its count is mixed in from other states, and its weight in the filled states and at the Fermi level depends much on the projection.", "These states are calculated without spin–orbit coupling, which would split Se 4p."], "structure": {"cell": {"a": 8.684, "c": 17.657}, "sites": [["La", "18f", 0.0056, 0.3658, 0.4203], ["Se", "6c", 0, 0, 0.1672], ["S", "18f", 0.0057, 0.2925, 0.5906]], "relaxed_in": "r²SCAN+rVV10", "starting_structure": "a calculated one from the Alexandria database"}, "values": {"filled_shells": {"La 5d": {"electrons_per_atom": 1.8, "centre_eV": null, "lower_mark_eV": null, "upper_mark_eV": -0.7}, "La 4f": {"electrons_per_atom": 0.2, "centre_eV": -3.24, "lower_mark_eV": -4.6, "upper_mark_eV": -1.0}, "Se 4p": {"electrons_per_atom": 4.5, "centre_eV": -3.61, "lower_mark_eV": -5.2, "upper_mark_eV": -2.6}, "S 3p": {"electrons_per_atom": 4.6, "centre_eV": -4.06, "lower_mark_eV": -5.0, "upper_mark_eV": -2.9}}, "states_at_the_fermi_level_per_eV_per_atom": 0.43, "mean_states_per_eV_per_atom_in_ranges_from_the_fermi_level": {"−1.5 to 0 eV": 0.095, "−0.3 to 0 eV": 0.34, "0 to 0.3 eV": 0.41, "0 to 1.5 eV": 1.06}, "shares_at_the_fermi_level_percent": {"La 5d": 79, "La 4f": 10, "S 3p": 4, "Se 4p": 1, "the rest": 6}, "states_at_the_fermi_level_per_eV_per_atom_of_its_element": {"La 5d": 0.8, "La 4f": 0.1, "Se 4p": 0.041, "S 3p": 0.039}}, "ground_state": {"method": "r²SCAN+rVV10", "program": "our DFT code", "energy_above_hull_meV_per_atom": 76, "magnetic_order": "none"}, "notes_on_the_results": {"notes": ["Part of La 5d lies far down, among the s bands, which pull its lower mark down to −11.5 eV, and can pull its centre too, which comes out at −4.41 eV, so neither is given as a value.", "Within 1.5 eV of the Fermi level the density of states, per eV and atom and averaged over about 0.1 eV, is highest (4.71) at the upper end of that range. Unaveraged, it is under 0.002, as in a gap or a very light band, from about −2.32 to −0.72 eV."]}, "run_times": {"this_property": ["Our DFT code, r²SCAN+rVV10 single point with density of states (14 atoms, 5×5×5 k-mesh, 10×10×10 k-mesh for the density of states): 48 s on 16 vCPUs (AMD EPYC)."]}}